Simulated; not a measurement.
{"formula": "InSbO4", "space_group": "P2_1/c", "property": "band gap under pressure", "method": {"name": "r²SCAN, from cells of slightly less and more volume with the shape and atoms relaxed, at 0 K", "program": "dft", "known_error": "In our tests of r²SCAN on nine mostly stiff crystals without moments, the gap's dE/d ln V was on average 1.0 eV from the measured one and its dE/dP 7 meV per GPa, though a soft crystal's error per GPa can be many times that."}, "notes": ["The slopes leave out spin–orbit coupling, which can change them.", "The remaining notes are on the crystal's structure and ground state.", "The crystal lies 12 meV per atom above another structure of this formula, one from Alexandria in space group P2_1/c too but with its atoms arranged differently.", "The gap of an oxide of Zn, Cd, In or tetravalent Sn in r²SCAN is often half the real one."], "structure": {"cell": {"a": 7.516, "b": 5.245, "c": 7.434, "beta": 100.9}, "sites": [["In", "4e", 0.1587, 0.2427, 0.3575], ["Sb", "4e", 0.3311, 0.7478, 0.1854], ["O", "4e", 0.1001, 0.5698, 0.1861], ["O", "4e", 0.193, 0.0547, 0.1032], ["O", "4e", 0.3221, 0.6039, 0.9364], ["O", "4e", 0.4335, 0.0776, 0.8061]], "relaxed_in": "r²SCAN", "starting_structure": "a calculated one from the Materials Project"}, "values": {"gap_slope_with_pressure_meV_per_GPa": 54.9, "gap_slope_with_log_volume_eV": -9.72, "least_direct_gap_slope_with_log_volume_eV": -9.72, "hydrostatic_bulk_modulus_GPa": 177}, "ground_state": {"method": "r²SCAN", "program": "dft", "energy_above_hull_meV_per_atom": 12, "band_gap_eV": 1.91, "band_gap_with_spin_orbit_eV": 1.91, "magnetic_order": "none"}, "notes_on_the_results": {"notes": ["With 2% less and more volume (steps of 0.02 in ln V), and the shape and atoms relaxed, the pressure changes by +3.67 and −3.41 GPa, which is a bulk modulus of 177 GPa. Each 1% of volume changes a by 0.39%, b by 0.30% and c by 0.33%, and the angles too.", "The r²SCAN gap changes by +195 meV when squeezed and by −194 meV when stretched, so dE/d ln V is −9.72 eV and dE/dP is 54.9 meV per GPa.", "The gap stays direct, so the least direct gap has nearly the same slope."]}, "run_times": {"this_property": ["r²SCAN relaxation in a fixed cell, 7 runs (24 atoms, 128 k-points): from 27 s (4 steps) to 54 s (5 steps) on 16 vCPUs (Intel Xeon), summing to 4.4 min.", "r²SCAN single point with band energies, 3 runs (24 atoms, 32 k-points): from 9 s to 12 s (both of those: bands at 58 k-points) on 16 vCPUs (Intel Xeon), summing to 31 s.", "Together these used 78 vCPU-minutes."]}}